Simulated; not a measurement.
{"formula": "LiTlSrO3", "space_group": "P2_1/m", "property": "effective masses", "method": {"name": "r²SCAN without spin–orbit coupling or phonons, as the bare bands' conductivity masses, averaged over each edge's carriers at 300 K", "program": "The DFT code and BoltzTraP2 26.3.1", "known_error": "In our tests against HSE06 with spin–orbit coupling, r²SCAN's mean masses were 8% off for the electrons of 12 semiconductors and 13% off for the holes of nine, which were mostly too light."}, "notes": ["A carrier's mass is the harmonic mean over directions.", "The distance to the next band is the least at one k-point, among the states within 0.1 eV of the edge.", "Coordinates of k are in the reciprocal axes of the conventional cell.", "The remaining notes are on the crystal's structure and ground state.", "The gap in r²SCAN is typically 20 to 30% too narrow, by our tests."], "values": {"electron_mass_mₑ": 0.37, "electron_masses_by_direction_mₑ": {"at 12° from the normal to the bc plane": 0.34, "along b": 0.36, "at 12° from c": 0.44}, "electron_density_of_states_mass_mₑ": 0.37, "effective_density_of_conduction_states_at_300_K_per_cm3": 5.5e+18, "conduction_bottom_at": "Γ", "distance_to_the_next_conduction_band_eV": 1.84, "hole_mass_mₑ": 2.9, "hole_masses_by_direction_mₑ": {"along [101]": 1.7, "along b": 3.5, "along [10−1]": 6.4}, "hole_density_of_states_mass_mₑ": 4.2, "effective_density_of_valence_states_at_300_K_per_cm3": 2.1e+20, "valence_top_at": "zone-boundary point k = (0.5, 0, −0.5)", "distance_to_the_next_valence_band_eV": 0.06}, "structure": {"cell": {"a": 7.041, "b": 3.422, "c": 7.119, "beta": 103.68}, "sites": [["Li", "2e", 0.0888, 0.25, 0.0923], ["Tl", "2e", 0.6673, 0.25, 0.6725], ["Sr", "2e", 0.1854, 0.25, 0.727], ["O", "2e", 0.1096, 0.25, 0.3605], ["O", "2e", 0.5655, 0.25, 0.3445], ["O", "2e", 0.8162, 0.25, 0.9829]], "relaxed_in": "r²SCAN", "starting_structure": "a calculated one from the Alexandria database"}, "ground_state": {"method": "r²SCAN", "program": "dft", "energy_above_hull_meV_per_atom": 27, "magnetic_order": "none"}, "run_times": {"this_property": ["r²SCAN single point with band energies (12 atoms, 60 k-points, bands at 91 k-points): 19 s on 4 vCPUs (Intel Xeon).", "r²SCAN single point with band energies, 4 runs (12 atoms, 60 k-points): from 8 s (bands at 265 k-points) to 14 s (bands at 320 k-points) on 16 vCPUs (Intel Xeon), summing to 40 s.", "BoltzTraP2, band interpolation and Boltzmann transport (12 atoms, 6 bands, 618 irreducible k-points): 11 s on 4 vCPUs (AMD EPYC).", "Together these used 13 vCPU-minutes."]}}